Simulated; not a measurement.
{"material": "amorphous Sb₃₂S₆₈", "nominal_atomic_percent": {"S": 68.0, "Sb": 32.0}, "how_its_cells_were_made": "A learned potential (a NEP) cooled 6 melts of about 100 atoms (starting temperature 1200 K) at 0.7 K/ps, under 0.3 GPa, and another, PET-MAD, annealed them. VASP, in r²SCAN+rVV10 without spin, then relaxed each glass's atoms and volume at 0 K. The melts were cooled under a load, which was chosen to bring six trial glasses near their measured densities. So fast a quench leaves more disorder than a real glass has, and the composition may really crystallise or unmix.", "cells": 6, "density": {"method": "The volume that VASP's r²SCAN+rVV10 gave after the learned potential's quench.", "known_error": "It was about 4% under the measured density in 32 chalcogenide glasses and films.", "g_per_cm3": 3.77}, "thermal_conductivity": {"method": "Calculated by the harmonic theory of Allen and Feldman, in r²SCAN+rVV10 without spin, by our plane-wave PAW DFT code. That relaxed each cell's atoms again at its volume, to 0.003 eV/Å, and found its force constants by perturbation theory, at 300 eV and Γ. They were interpolated to 4×4×4 wavevectors, with the long-ranged forces of the Born charges. Those forces are left out in cells 2 and 6, where the filled and empty levels at that k-point, which may be a defect's, lie within 0.5 eV, and the levels there are smeared by 0.05 eV. A mode's diffusivity sums its couplings to the others by the heat flux, and we gave that sum's delta function a Gaussian's standard deviation of 0.5 to 0.51 meV, which is four spacings of the lower half of the modes. The modes have Bose–Einstein statistics, and the structure is frozen at every temperature. Anharmonicity, the long free paths of sound waves, any electrons' heat and a film's interfaces are left out.", "known_error": "It usually reads low, and it failed its check on changes. For about 35 chalcogenide glasses and films at room temperature, it gave a median of about 0.75 of the measured value, and 0.6 to 1.15 for eight in ten. Most bulk selenides read about 0.7, as did Ge₂Sb₂Te₅, the best-measured film, while one laboratory's films and two Te-rich glasses mostly read high. It followed the changes among bulk Ge–Ga–Se glasses, but among like tellurides it did worse than assuming none. Other temperatures are unchecked, and many such glasses soften or crystallise below 600 K.", "numerical_tests": "In tests on about ten chalcogenide cells, another k-point moved the value at 300 K by up to 4%, and the recommended 500 eV by about 1% at most. Leaving out the Born charges' forces lowered it by 2 to 6%. VASP's force constants, with our own sum, gave 7% more in one cell. Twice the atoms moved GeSe₂'s by −1 ± 3%.", "at_300_k_w_per_m_k": 0.198, "its_standard_error_over_the_cells": 0.003, "by_cell_at_300_k_w_per_m_k": {"1": 0.204, "2": 0.189, "3": 0.2, "4": 0.207, "5": 0.2, "6": 0.189}, "thermal_diffusivity_at_300_k_mm2_per_s": 0.14, "by_temperature_w_per_m_k": {"100 K": 0.161, "150 K": 0.18, "200 K": 0.19, "250 K": 0.195, "300 K": 0.198, "400 K": 0.202, "500 K": 0.203, "600 K": 0.204}}, "minimum_thermal_conductivity": {"method": "Cahill and Pohl's formula, for comparison, with the speeds of sound from Voigt's averages of VASP's r²SCAN+rVV10 elastic constants. For those a learned potential proposed how the ions follow a strain.", "known_error": "It reads high. For about 35 chalcogenides, the value at 300 K was a median 1.3 times the measured one, and 1.1 to 2.1 for eight in ten. Such cells' Young's moduli average about 14% under the measured ones, so the speeds are probably a little low.", "longitudinal_and_transverse_speeds_km_per_s": [2.71, 1.48], "at_300_k_w_per_m_k": 0.35, "at_high_temperature_w_per_m_k": 0.35}, "thermodynamics": {"method": "Our harmonic sums over the same r²SCAN+rVV10 modes of our DFT code, at constant volume.", "known_error": "They weren't checked against measurements. They leave out anharmonicity, expansion, the glass transition and the configurational entropy.", "heat_capacity_j_per_g_k": {"100 K": 0.247, "150 K": 0.309, "200 K": 0.344, "250 K": 0.364, "300 K": 0.377, "400 K": 0.391, "500 K": 0.397, "600 K": 0.401}, "vibrational_entropy_at_300_k_j_per_k_and_mole_of_atoms": 35.8, "zero_point_energy_mev_per_atom": 34.2}, "vibrations": {"method": "Our sums over the same harmonic r²SCAN+rVV10 modes and Allen–Feldman diffusivities of our DFT code, with the cells pooled. A participation ratio is 1 where all atoms share a mode's energy equally.", "known_error": "They weren't checked against measurements. In four cells of various glasses, VASP's wavenumbers agreed within about 5 cm⁻¹ (root mean square). So small a cell describes the lowest band poorly, and overstates a localised mode's participation ratio.", "columns": ["per cent of the modes", "their mean diffusivity in mm²/s", "per cent of the conductivity at 300 K", "their mean participation ratio at Γ", "per cent of the infrared intensity at Γ, by the Born charges of cells 1, 3, 4 and 5"], "by_wavenumber_per_cm": {"0 to 50": [11.4, 0.373, 33.1, 0.35, 2.2], "50 to 100": [20.7, 0.182, 29.1, 0.37, 7.0], "100 to 150": [17.2, 0.119, 15.5, 0.33, 12.8], "150 to 200": [9.4, 0.073, 5.1, 0.18, 16.5], "200 to 250": [7.8, 0.055, 3.0, 0.12, 17.1], "250 to 300": [14.5, 0.091, 8.9, 0.2, 28.9], "300 to 350": [12.8, 0.062, 5.1, 0.16, 10.8], "350 to 400": [1.3, 0.012, 0.1, 0.04, 0.6], "400 to 450": [1.2, 0.001, 0.0, 0.02, 0.9], "450 to 500": [2.0, 0.002, 0.0, 0.03, 0.9], "500 to 550": [1.2, 0.002, 0.0, 0.02, 1.5], "550 to 600": [0.3, 0.0, 0.0, 0.02, 0.5], "600 to 650": [0.1, 0.001, 0.0, 0.02, 0.5]}}, "run_times": ["r²SCAN+rVV10 relaxation, perturbation theory with a field and Allen–Feldman sums in our DFT code, 4 runs (100 atoms): 563 to 612 s each on 16 vCPUs (AMD EPYC).", "r²SCAN+rVV10 relaxation, perturbation theory and Allen–Feldman sums in our DFT code, 2 runs (100 atoms): 465 to 569 s each on 16 vCPUs (AMD EPYC)."]}